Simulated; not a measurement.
{"formula": "Nb4SnGeC2", "space_group": "P-6m2", "property": "Mössbauer parameters", "of": {"nucleus": "119Sn"}, "method": {"name": "r²SCAN", "program": "dft", "known_error": "In our tests its isomer shifts missed 27 measured ones by 0.12 mm/s on average, and its splittings were typically a quarter off, and too large for tin(II)."}, "notes": ["The parameters are for atoms at rest. Velocities are for the γ ray of 23.87 keV. The splitting has the sign of eQVzz, for the excited level's tabulated quadrupole moment Q of −132 mb (Stone, IAEA, INDC(NDS)-0833, 2021).", "The isomer shift is against CaSnO₃ or SnO₂, from the density at the nucleus by a straight line that is fitted to the measured shifts of 27 sites. How well it ranks similar crystals hasn't been tested.", "Spin–orbit coupling is left out, which can move the gradients at and beside Sn. In our tests it moved some heavy elements' by next to nothing, and Bi's in Bi₂Se₃ by over half.", "The remaining notes are on the crystal's structure and ground state.", "r²SCAN puts grey tin, the reference for Sn, about 0.1 eV per atom too far below white tin, the metal (against the real difference in Mehl et al., arXiv:2010.07168). So a metal's formation energy can be about 0.1 eV too high for each Sn atom, as our fit to measured intermetallics also finds, with a wide scatter. That changes its energy above the hull only where elemental Sn is a competing phase."], "structure": {"cell": {"a": 3.258, "c": 13.157}, "sites": [["Nb", "2g", 0, 0, 0.3507], ["Nb", "2h", "1/3", "2/3", 0.1752], ["Sn", "1a", 0, 0, 0], ["Ge", "1d", "1/3", "2/3", 0.5], ["C", "2i", "2/3", "1/3", 0.2621]], "relaxed_in": "r²SCAN", "starting_structure": "a calculated one from the Open Quantum Materials Database"}, "values": {"sites": {"Sn": {"isomer_shift_mm_per_s": 1.97, "quadrupole_splitting_mm_per_s": 2.09, "Vzz_1e21_V_per_m2": -25.2, "asymmetry": 0, "Vzz_axis": "along c"}}}, "ground_state": {"method": "r²SCAN", "program": "dft", "energy_above_hull_meV_per_atom": 39, "magnetic_order": "none"}, "notes_on_the_results": {"notes": ["By Löwdin's projections, Sn's valence shell holds 1.37 s and 2.77 p electrons, of which the p orbital along the axis of Vzz holds 1.14 electrons, and the two across it 0.81 each on average. These counts move charge from anions to cations, so they compare only between sites with like neighbours, and to about 0.03 electron. In our tests such counts followed large changes of a gradient, but not always those of about 10%. In a few test crystals an s electron was worth about +3.6 mm/s of shift, and a p electron −0.4."]}, "run_times": {"this_property": ["r²SCAN single point with electric field gradients (8 atoms, 4,375 k-points): 16 s on 16 vCPUs (AMD EPYC).", "r²SCAN single point with electric field gradients (8 atoms, 1,815 k-points): 22 s on 4 vCPUs (AMD EPYC).", "r²SCAN single point (8 atoms, 900 k-points): 20 s on 4 vCPUs (AMD EPYC).", "Together these used 7.1 vCPU-minutes."]}}